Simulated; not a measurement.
{"formula": "Sr2SiO4", "space_group": "P2_1/c", "property": "pair of antisites", "of": {"defect": "Si and Sr on each other's sites", "charge": 0}, "method": {"name": "r²SCAN supercell, relaxed in a fixed cell", "program": "dft", "known_error": "It wasn't checked against measurement; in seven tests a larger cell changed it by up to 0.34 eV, and may change it by more where the two atoms aren't neighbours or leave their sites."}, "notes": ["Only the neutral defect was calculated, though in a crystal with a gap a charged one may cost less.", "An element's sites are numbered in the order in which the structure lists them.", "The remaining notes are on the crystal's structure and ground state.", "The gap in r²SCAN is typically 20 to 30% too narrow, by our tests."], "structure": {"cell": {"a": 5.673, "b": 7.089, "c": 11.01, "beta": 117.85}, "sites": [["Sr", "4e", 0.0296, 0.0003, 0.3026], ["Sr", "4e", 0.3135, 0.1579, 0.0767], ["Si", "4e", 0.3395, 0.7212, 0.0813], ["O", "4e", 0.155, 0.6774, 0.6412], ["O", "4e", 0.2429, 0.6816, 0.4292], ["O", "4e", 0.2909, 0.0042, 0.5698], ["O", "4e", 0.3459, 0.2308, 0.8221]], "relaxed_in": "r²SCAN", "starting_structure": "a calculated one from the Materials Project"}, "values": {"energy_to_exchange_two_nearby_atoms_eV": null}, "ground_state": {"method": "r²SCAN", "program": "dft", "energy_above_hull_meV_per_atom": 0, "magnetic_order": "none"}, "notes_on_the_results": {"notes": ["Its energy isn't settled. It moves atoms over 5.0 Å away by up to 0.6 Å, so the whole supercell is changing its structure. In a supercell of 112 atoms that repeats every 12.1 Å, the calculation gave 6.79 eV for the exchange of Si–Sr1 (3.15 Å). A lone swap's energy in this crystal may be very different, so nothing here counts as a value. A learned potential (PET-OMat) gave DFT its first guess."]}, "run_times": {"this_property": ["The learned potential PET-OMat, relaxations of a supercell with an antisite pair (112 atoms, 7 defect positions): 3.4 min on 16 vCPUs (Intel Xeon).", "r²SCAN relaxation in a fixed cell, 4 runs (112 atoms, 4 k-points): from 3.2 min (7 steps) to 9.5 min (12 steps) on 16 vCPUs, summing to 20 min.", "r²SCAN single point, 7 runs (112 atoms): from 73 s (12 k-points) to 3.5 min (4 k-points, spin-polarised) on 16 vCPUs, summing to 13 min.", "r²SCAN single point, 2 runs (28 atoms): 10 s (16 k-points) and 20 s (48 k-points) on 4 vCPUs (AMD EPYC).", "Together these used 9.8 vCPU-hours.", "Its runs, timed or not, include those on the perfect crystal."]}}